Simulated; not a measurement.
{"material": "BeO with Mg on 50% of the cation sites, stress-free", "wanted": "its permittivity, stiffness and piezoelectric constants", "series": ["Wurtzites with 24 Mg on cation sites, in a cell of 48 formula units, stress-free: the host changes", "BeO with n Mg on cation sites, in a cell of 48 formula units, stress-free: the number n changes"], "method": "Plane-wave PAW DFT in our DFT code, at 0 K, in a neutral periodic cell of 48 formula units, Be24Mg24O48, with a smooth cutoff centred at 570 eV (510 in HSE06). Structures were searched with the learned potential PET-MAD, and relaxed on the forces of r²SCAN+rVV10. The cations are in one fixed quasi-random arrangement. The cell's a and c are relaxed, and it keeps its hexagonal shape. Values in r²SCAN, PBEsol, LDA and HSE06 are each relaxed again in that functional, on its own lattice. Gaps are between the last filled and the first empty level on four k-points that include Γ, after a search for lower electronic states. Optical permittivities and Born charges are by perturbation theory, on k-points that our DFT code refines. The ions' harmonic response, the stiffness and the Berry phases are by finite differences on the k-point (¼, ¼, ¼), and in HSE06 on those four points.", "definitions": "Permittivities are relative and at fixed strain, stiffnesses are at fixed field, and piezoelectric constants are the proper ones. All are those of one domain, with no part from moving walls, hopping defects or a change of phase. Axis 3 is c, from a cation to the anion that it bonds along c, and the tensors are averaged about it. d33f = e33/C33 and e31f = e31 − e33·C13/C33 are a clamped film's, kt² = e33²/(e33² + ε₀·ε33·C33), and the sound speed is the longitudinal one at open circuit. The effective polar frequency is that at which one vibration with all the Born charges' strength would give the ions' part of the permittivity. The shifts are means along axis 3, for a field or a strain along it, and linearity is tested only there. Coordinations are Hoppe's effective ones.", "known_errors": ["Mean errors of r²SCAN+rVV10 against measurements at room temperature, with marks that were set beforehand: undoped wurtzites' stiffness, 5% on 15 values (mark 10%); undoped wurtzites' piezoelectric constants, 17% on 6 values (mark 20%); undoped wurtzites' static permittivity, 8% on 5 values (mark 15%); d33 in wurtzite alloys other than AlScN, 57% on 4 values (mark 30%), which misses; their gain in d33, 37% on 6 changes with doping (mark 50%); wurtzites' optical permittivity, 12% on 11 values (mark 10%) and 37% on 5 changes with doping (mark 50%), which misses.", "Most alloys' measured values are films' or resonators', and laboratories differ by up to about half, so that error may not all be the method's. Strained films, GaN's piezoelectric constants and hosts other than AlN, GaN and ZnO weren't checked against measurements.", "Against denser k-meshes, in three alloys, the semilocal permittivities, stiffnesses and e33 moved by 0.2% at most, and the shears' e by under 2%.", "In 8 polar cells VASP, along our DFT code's patterns of shifts, differed on average by 12.6% in the ions' part of ε33, 1.2% in e33 and 0.3% in C33.", "In 12 nitride alloys, the standard deviation between two or three quasi-random arrangements was 0 to 8% in e33, 1 to 12% in d33f and 0 to 5% in ε33."], "phases": {"wurtzite": {"static_permittivity_33": {"r²SCAN+rVV10": 9.89, "r²SCAN": 10.01, "PBEsol": 10.29, "LDA": 9.73, "HSE06": 10.03}, "static_permittivity_11": {"r²SCAN+rVV10": 7.46, "r²SCAN": 7.55, "PBEsol": 7.87, "LDA": 7.59, "HSE06": 7.57}, "optical_permittivity_33": {"r²SCAN+rVV10": 2.94, "r²SCAN": 2.93, "PBEsol": 3.16, "LDA": 3.12, "HSE06": 2.88}, "optical_permittivity_11": {"r²SCAN+rVV10": 2.9, "r²SCAN": 2.89, "PBEsol": 3.11, "LDA": 3.08, "HSE06": 2.84}, "e33_C_per_m2": {"r²SCAN+rVV10": 2.27, "r²SCAN": 2.24, "PBEsol": 2.23, "LDA": 2.32, "HSE06": 2.21}, "e31_C_per_m2": {"r²SCAN+rVV10": -0.64, "r²SCAN": -0.62, "PBEsol": -0.63, "LDA": -0.66, "HSE06": -0.61}, "e15_C_per_m2": {"r²SCAN+rVV10": -0.22, "r²SCAN": -0.2, "PBEsol": -0.24, "LDA": -0.26, "HSE06": -0.2}, "d33_pm_per_V": {"r²SCAN+rVV10": 23.9, "r²SCAN": 23.5, "PBEsol": 25.0, "LDA": 25.6, "HSE06": 22.6}, "d31_pm_per_V": {"r²SCAN+rVV10": -9.6, "r²SCAN": -9.4, "PBEsol": -10.2, "LDA": -10.6, "HSE06": -9.0}, "d15_pm_per_V": {"r²SCAN+rVV10": -2.4, "r²SCAN": -2.2, "PBEsol": -2.8, "LDA": -3.0, "HSE06": -2.1}, "d33f_pm_per_V": {"r²SCAN+rVV10": 11.98, "r²SCAN": 11.97, "PBEsol": 12.37, "LDA": 12.16, "HSE06": 11.7}, "e31f_C_per_m2": {"r²SCAN+rVV10": -2.05, "r²SCAN": -2.0, "PBEsol": -2.01, "LDA": -2.14, "HSE06": -1.94}, "thickness_coupling_kt2_percent": {"r²SCAN+rVV10": 23.7, "r²SCAN": 23.2, "PBEsol": 23.2, "LDA": 24.6, "HSE06": 22.6}, "C33_GPa": {"r²SCAN+rVV10": 190, "r²SCAN": 187, "PBEsol": 180, "LDA": 190, "HSE06": 189}, "C11_GPa": {"r²SCAN+rVV10": 241, "r²SCAN": 239, "PBEsol": 224, "LDA": 238, "HSE06": 241}, "C12_GPa": {"r²SCAN+rVV10": 117, "r²SCAN": 113, "PBEsol": 109, "LDA": 119, "HSE06": 113}, "C13_GPa": {"r²SCAN+rVV10": 117, "r²SCAN": 115, "PBEsol": 111, "LDA": 121, "HSE06": 114}, "C44_GPa": {"r²SCAN+rVV10": 92, "r²SCAN": 92, "PBEsol": 84, "LDA": 89, "HSE06": 91}, "sound_speed_along_c_km_per_s": {"r²SCAN+rVV10": 9.12, "r²SCAN": 9.07, "PBEsol": 8.9, "LDA": 9.08, "HSE06": 9.05}, "gap_eV": {"r²SCAN+rVV10": 5.15, "r²SCAN": 5.18, "PBEsol": 4.3, "LDA": 4.53, "HSE06": 6.18}, "lattice_constants_A": {"r²SCAN+rVV10": [3.042, 4.53], "r²SCAN": [3.048, 4.541], "PBEsol": [3.051, 4.548], "LDA": [3.017, 4.493], "HSE06": [3.043, 4.541]}, "what_explains_them_in_r²SCAN+rVV10": {"c_over_a": 1.489, "mean_u": 0.4008, "least_and_most_buckling_of_a_column_A": [0.22, 0.69], "volume_per_cation_site_A3": 18.15, "density_g_per_cm3": 2.988, "by_element": {"Be": {"coordination": 3.8, "bond_A": 1.66, "bader_charge_e": 1.76, "born_charge_11_33_e": [1.81, 1.84], "shift_against_O_pm_per_MV_per_cm": 0.25, "shift_against_O_pm_per_percent_of_strain": 0.5}, "Mg": {"coordination": 4.2, "bond_A": 1.963, "bader_charge_e": 1.73, "born_charge_11_33_e": [1.86, 2.02], "shift_against_O_pm_per_MV_per_cm": 0.44, "shift_against_O_pm_per_percent_of_strain": 2.25}, "O": {"coordination": 3.2, "bond_A": 1.744, "bader_charge_e": -1.75, "born_charge_11_33_e": [-1.83, -1.93]}}, "largest_shear_stress_that_the_held_shape_leaves_GPa": 0.8, "effective_polar_frequency_11_33_per_cm": [527, 445], "ions'_part_of_the_permittivity_33": {"linear": 6.95, "between fields of ±1 MV/cm": 6.95}, "with_the_ions_clamped": {"e33_C_per_m2": -0.23, "C33_GPa": 341}, "ions'_part_of_e33_C_per_m2": {"linear": 2.5, "between strains of ±0.5%": 2.5}}}}, "changes": {"from": "BeO, stress-free", "the wurtzite phase's static permittivity along c": {"r²SCAN+rVV10": 2.46, "r²SCAN": 2.51, "PBEsol": 2.63, "LDA": 2.42, "HSE06": 2.58, "methods_agree_on_the_sign": "yes"}, "the wurtzite phase's e33, in C/m²": {"r²SCAN+rVV10": 1.99, "r²SCAN": 2.01, "PBEsol": 1.86, "LDA": 1.87, "HSE06": 1.96, "methods_agree_on_the_sign": "yes"}, "the wurtzite phase's d33 with its plane clamped, in pm/V": {"r²SCAN+rVV10": 11.42, "r²SCAN": 11.5, "PBEsol": 11.59, "LDA": 11.27, "HSE06": 11.19, "methods_agree_on_the_sign": "yes"}, "the wurtzite phase's thickness coupling kt², in %": {"r²SCAN+rVV10": 23.5, "r²SCAN": 23.0, "PBEsol": 22.8, "LDA": 24.0, "HSE06": 22.4, "methods_agree_on_the_sign": "yes"}, "the wurtzite phase's C33, in GPa": {"r²SCAN+rVV10": -316, "r²SCAN": -314, "PBEsol": -295, "LDA": -316, "HSE06": -313, "methods_agree_on_the_sign": "yes"}}, "r²SCAN+rVV10_structure_of_the_wurtzite_phase": {"cell_A": [[9.125, 0.0, 0.0], [0.0, 10.537, 0.0], [0.0, 0.0, 9.06]], "fractional_positions": {"Be": "0.9925 0.0045 0.0021; 0.1679 0.2395 0.9970; 0.9957 0.0260 0.5090; 0.1039 0.2712 0.5217; 0.9896 0.1740 0.7600; 0.1507 0.4058 0.7582; 0.9870 0.6625 0.2682; 0.9862 0.4844 0.5202; 0.9952 0.6615 0.7512; 0.3458 0.1855 0.2706; 0.5062 0.4088 0.2617; 0.5249 0.2513 0.5108; 0.5295 0.9173 0.2647; 0.5079 0.9670 0.7563; 0.8305 0.2515 0.9938; 0.6777 0.0153 0.5066; 0.8276 0.2501 0.5189; 0.6787 0.1741 0.7506; 0.8285 0.4071 0.7557; 0.6632 0.4881 0.0019; 0.8353 0.9186 0.2735; 0.6837 0.4852 0.5133; 0.8310 0.6804 0.5229; 0.6849 0.6427 0.7648", "Mg": "0.9965 0.1651 0.2415; 0.1522 0.4085 0.2379; 0.9847 0.4933 0.9771; 0.1540 0.7516 0.0117; 0.1575 0.9306 0.2386; 0.1420 0.7564 0.4819; 0.1636 0.9284 0.7505; 0.3439 0.0161 0.0141; 0.5036 0.2559 0.9848; 0.3491 0.0087 0.4702; 0.3255 0.1820 0.7099; 0.5093 0.4239 0.7286; 0.3339 0.4882 0.0025; 0.5095 0.7490 0.9606; 0.3417 0.6706 0.2556; 0.3248 0.4778 0.4815; 0.5286 0.7499 0.5212; 0.3187 0.6573 0.7306; 0.6923 0.0006 0.9909; 0.6645 0.1626 0.2504; 0.8245 0.4192 0.2555; 0.8445 0.7554 0.0048; 0.6708 0.6646 0.2396; 0.8398 0.9125 0.7059", "O": "0.9670 0.9945 0.1832; 0.1879 0.2295 0.1865; 0.9845 0.1798 0.4556; 0.1247 0.4057 0.4520; 0.0025 0.0343 0.6873; 0.1291 0.2616 0.6919; 0.9987 0.1672 0.9471; 0.1582 0.3913 0.9508; 0.9881 0.5225 0.1907; 0.1453 0.7420 0.2351; 0.9773 0.6344 0.4521; 0.1431 0.9451 0.4540; 0.9954 0.4900 0.7098; 0.1331 0.7495 0.6988; 0.9998 0.6637 0.9236; 0.1571 0.9340 0.9792; 0.3632 0.0160 0.2334; 0.4882 0.2604 0.2039; 0.3582 0.1966 0.4569; 0.5319 0.4072 0.4596; 0.3546 0.9944 0.6901; 0.5285 0.2441 0.6936; 0.3166 0.1810 0.9292; 0.5172 0.4303 0.9384; 0.3474 0.4852 0.2334; 0.5051 0.7752 0.1969; 0.3376 0.6697 0.4772; 0.5416 0.9239 0.4445; 0.3032 0.4713 0.7029; 0.5294 0.7138 0.7309; 0.3243 0.6640 0.9593; 0.5091 0.9316 0.9233; 0.6780 0.9816 0.2037; 0.8308 0.2541 0.1713; 0.6764 0.1725 0.4621; 0.8330 0.4048 0.4687; 0.6592 0.0177 0.6920; 0.8324 0.2512 0.7004; 0.6870 0.1739 0.9336; 0.8104 0.4002 0.9367; 0.6422 0.4864 0.1856; 0.8523 0.7613 0.2216; 0.6851 0.6350 0.4527; 0.8391 0.9494 0.4607; 0.6980 0.4985 0.6925; 0.8327 0.7207 0.6896; 0.6875 0.6401 0.9536; 0.8656 0.9212 0.9234"}}, "run_times": ["one phase's search with PET-MAD, and its r²SCAN+rVV10 relaxations in our DFT code, 2 runs (96 atoms): 105 to 194 s each on 8 vCPUs (AMD EPYC).", "r²SCAN+rVV10 relaxations and responses to fields and strains, for 1 phase, in our DFT code (96 atoms): 1,298 s on 16 vCPUs (Intel Xeon).", "the phases relaxed again in r²SCAN, in our DFT code, with steps from PET-MAD (96 atoms): 28 s on 8 vCPUs (AMD EPYC).", "r²SCAN relaxations and responses to fields and strains, for 1 phase, in our DFT code (96 atoms): 376 s on 16 vCPUs (AMD EPYC).", "the phases relaxed again in PBEsol, in our DFT code, with steps from PET-MAD (96 atoms): 31 s on 8 vCPUs (AMD EPYC).", "PBEsol relaxations and responses to fields and strains, for 1 phase, in our DFT code (96 atoms): 402 s on 16 vCPUs (AMD EPYC).", "the phases relaxed again in LDA, in our DFT code, with steps from PET-MAD (96 atoms): 44 s on 8 vCPUs (Intel Xeon).", "LDA relaxations and responses to fields and strains, for 1 phase, in our DFT code (96 atoms): 300 s on 16 vCPUs (Intel Xeon).", "HSE06 relaxations and responses to fields and strains, for 1 phase, in our DFT code (96 atoms): 125 s on one H100."]}